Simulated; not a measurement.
{"step": "Mo(CO)6* → Mo(CO)5* + CO*", "face": "Mo(110)", "about": "Part of a network of reactions for the thermal atomic layer deposition of Mo on itself. The slab was cut from the crystal at rev-vdW-DF2's lattice (a = 3.149 Å), and is 6.7 Å thick, with its lowest 50% of atoms held. In rev-vdW-DF2's tests of this slab with Cl, CO and an adatom, a finer k-mesh than the energies' moved an energy of adsorption by up to 0.03 eV (1.5%), a wider cell (where the site was the same) by 0.02 eV (0.8%), and more held layers by 0.02 eV (0.9%), where the percentages are of those energies' mean size. ", "method": "Plane-wave PAW DFT in our DFT code. rev-vdW-DF2 made the structures and vibrations, from starts that learned potentials proposed, and r²SCAN+rVV10, optB88-vdW and RPBE are single points on those structures. optB88-vdW is close kin to rev-vdW-DF2, so their agreement shows little, and RPBE has no dispersion, so it binds large fragments too weakly. A star marks what is adsorbed. Each fragment is alone in its cell on a clean face, where a film that grows is crowded and rough. Energies are electronic, with no zero-point energy unless they say so. The slab is Mo100, with its lowest 50 atoms held, in a cell of 1.75 nm² by 25 Å, with a dipole correction. Its k-mesh is 2×2 shifted for structures and 3×3 for energies, which are extrapolated from a Gaussian smearing of 0.2 eV. Each energy had a search for lower electronic states. rev-vdW-DF2's also tested for a magnet, and the other methods have spin only where it found one. Wavenumbers are with the slab held still, so by the reduced mass the stretch of a bond to one of its atoms is too low, by up to about half where that atom is much the lighter. Reactants and products are each at their lowest found, and apart, from runs that aren't among those timed here. For a metal complex that any cycle doses, a whole silane, H2, O2, O3 and N2O, that is only among the forms in which it lands from the gas. Free molecules and solids were relaxed in rev-vdW-DF2 too, in cells and meshes of their own, and each method has one cutoff for them and the slab. Atoms count as bonded within 1.22 times the sum of their covalent radii plus 0.1 Å, and hollows of different stacking aren't told apart.", "search": "The learned potential PET-MAD began 18 scans and 40 guesses with the bonds half made, and refined the lowest, which it also tried at 24 other places. Another learned potential climbed from 32 copies of the lowest tops. DFT tried 4 of the lowest paths, and a lower one may exist. Moves between sites and conformers are taken to be faster than the step. One calculator jumped between all these structures, which is the likely cause of any warning on its trajectory's energy.", "known_errors": ["Against 15 barriers of small molecules on Ru, Rh, Ir and NiAl, derived from measurements (three are those of functionals that match molecular beams, one of them RPBE), the mean absolute error was 0.41 eV (46% of the mean size) in rev-vdW-DF2, 0.50 (55%) in r²SCAN+rVV10, 0.35 (39%) in optB88-vdW and 0.16 (18%) in RPBE. On average rev-vdW-DF2 put the 7 from the gas 0.56 eV (77%) too low, the 5 splittings on the surface 0.29 eV (31%) too low and the 3 recombinations 0.28 eV (22%) too high. In rev-vdW-DF2, 29 differences between them of over 0.2 eV (0.87 on average) were 58% off, and 86% had the right sign. So rev-vdW-DF2 missed our pass mark (0.2 eV and 25%, with differences under 50% off and 85% right in sign). RPBE met it. Trends between faces are barely tested. No measured case had a halogen, a precursor or a large ligand, or was on Mo or a silicide.", "In all 26 whole reactions that were checked against tabulated enthalpies (of metal halides, carbonyls and RuO₄), all four methods put the way from the gaseous precursor to the film too far uphill, by a mean 1.6 to 1.9 eV a molecule (47% to 57% of the mean size). Their spread doesn't show this error, and how it's shared among the steps is unknown.", "A random 162 steps were searched again on PET-MAD alone, about three times as hard and from another seed. In rev-vdW-DF2 its top was over 0.1 eV lower (about 14% of a typical barrier) in 24, and that much higher in 11. Only 10 of the lower ones were converged saddles that lead to the products, and those were at most 0.5 eV lower.", "As a test of the program alone, VASP made r²SCAN+rVV10 single points on the same structures for 1099 steps of smaller fragments without spin. Its barriers differed from our DFT code's by a mean 0.004 eV (0.6% of their mean size), and by at most 0.03."], "outcome": "The top is a saddle that was converged on DFT's forces, with a negative curvature along its mode. DFT relaxations from its two sides gave the structures before and after it. Those could stop at 0.05 eV/Å, so either may be a shelf and no true minimum.", "top_above_the_reactants_eV": {"rev-vdW-DF2": 0.08, "r²SCAN+rVV10": 0.11, "optB88-vdW": 0.03, "RPBE": -0.08, "range": "0.19 eV, of values near zero (0.08 eV without RPBE)"}, "top_above_the_free_molecule_eV": {"rev-vdW-DF2": -4.61, "r²SCAN+rVV10": -5.15, "optB88-vdW": -4.38, "RPBE": -2.14, "range": "3.01 eV, 74% of their mean size (0.77 eV without RPBE)", "signs": "agree"}, "reaction_energy_eV": {"rev-vdW-DF2": -1.43, "r²SCAN+rVV10": -1.57, "optB88-vdW": -1.34, "RPBE": -1.26, "range": "0.31 eV, 22% of their mean size (0.23 eV without RPBE)", "signs": "agree"}, "rates": {"about": "By transition-state theory, at kT/h over the highest in free energy of the top and the two sides, with no tunnelling, diffusion or count of equivalent paths. Where two fragments meet, a constant is per site, and is to be multiplied by both coverages. The adsorbate's atoms vibrate harmonically on a rigid slab, with imaginary modes and those under 50 cm⁻¹ raised to that, which understates the entropy of what is loosely bound.", "°C": [200, 300, 400], "forward": {"rev-vdW-DF2_zero_point_change_to_the_top_eV": 0.0, "rev-vdW-DF2_prefactor_over_the_top_at_300_°C_per_s": "5.4e+12", "log10_rate_constant_per_s": {"rev-vdW-DF2": [11.8, 12.0, 12.1], "r²SCAN+rVV10": [11.6, 11.8, 11.9], "optB88-vdW": [12.4, 12.5, 12.5], "RPBE": [13.0, 13.1, 13.1], "range": [1.4, 1.3, 1.2], "range_without_RPBE": [0.8, 0.7, 0.6]}}, "backward": {"rev-vdW-DF2_zero_point_change_to_the_top_eV": 0.09, "rev-vdW-DF2_prefactor_over_the_top_at_300_°C_per_s": "5.7e+12", "log10_rate_constant_per_s": {"rev-vdW-DF2": [-4.2, -1.2, 0.8], "r²SCAN+rVV10": [-6.0, -2.7, -0.5], "optB88-vdW": [-2.7, 0.0, 1.8], "RPBE": [-1.2, 1.3, 3.1], "range": [4.8, 4.0, 3.6], "range_without_RPBE": [3.3, 2.7, 2.3]}}, "from_the_gas": {"about": "Of an ideal gas that is trapped at every collision, and then either leaves or takes this step, on 15 sites a nm².", "collisions_per_site_and_s_at_10_Pa": [5000.0, 4500.0, 4200.0], "log10_chance_per_collision": {"rev-vdW-DF2": [0.0, 0.0, 0.0], "r²SCAN+rVV10": [0.0, 0.0, 0.0], "optB88-vdW": [0.0, 0.0, 0.0], "RPBE": [0.0, 0.0, 0.0], "range": [0.0, 0.0, 0.0], "range_without_RPBE": [0.0, 0.0, 0.0]}}}, "in_rev-vdW-DF2": {"apart": {"Mo(CO)6*": "Mo to 4 Mo; C to 3 Mo (×3); O to 1 Mo; O to 2 Mo; O to 3 Mo", "Mo(CO)5*": "Mo to 4 Mo; C to 3 Mo (×4); O to 1 Mo; O to 2 Mo", "CO*": "C to 2 Mo; O to 1 Mo"}, "along_the_path": {"before": {"eV_against_the_top_on_the_structures_mesh": -0.09, "parting_Mo1–C12_Å": 2.24, "bonded": "Mo to 4 Mo; C to 3 Mo (×3); O to 2 Mo (×2); O to 1 Mo"}, "top": {"eV_against_the_top_on_the_structures_mesh": 0.0, "parting_Mo1–C12_Å": 2.73, "bonded": "Mo to 4 Mo; C to 3 Mo (×2); O to 2 Mo (×2); C to 2 Mo; O to 1 Mo"}, "after": {"eV_against_the_top_on_the_structures_mesh": -0.24, "parting_Mo1–C12_Å": 3.55, "bonded": "Mo to 4 Mo; C to 3 Mo (×3); O to 2 Mo (×3)"}}, "at_the_top": {"bonds_to_the_slab_Å": {"Mo1–Mo(s)": [2.64, 3.03, 3.18, 3.25], "C4–Mo(s)": [2.08, 2.25, 2.27], "O5–Mo(s)": [2.13, 2.31], "C6–Mo(s)": [2.04, 2.27, 2.29], "O7–Mo(s)": [2.13, 2.34], "C12–Mo(s)": [2.01, 2.33], "O13–Mo(s)": [2.4]}, "own_bonds_Å": {"Mo1–C2": 2.04, "C2–O3": 1.15, "Mo1–C4": 2.29, "C4–O5": 1.37, "Mo1–C6": 2.36, "C6–O7": 1.36, "Mo1–C8": 2.0, "C8–O9": 1.15, "Mo1–C10": 2.02, "C10–O11": 1.15, "C12–O13": 1.22}, "bader_charge_e": -2.97, "bader_charges_e": {"Mo1": 1.16, "C2": 0.83, "O3": -1.11, "C4": -0.26, "O5": -1.05, "C6": -0.23, "O7": -1.05, "C8": 0.86, "O9": -1.1, "C10": 0.86, "O11": -1.09, "C12": 0.34, "O13": -1.12}, "work_function_eV": {"clean": 4.84, "with_it": 5.23}, "d_band_centre_of_the_bonded_atoms_when_clean_eV": -0.2, "largest_move_of_a_slab_atom_Å": 0.16, "wavenumbers_cm-1": "48i 36 47 54 65 72 80 106 118 156 179 223 235 243 263 277 324 340 368 388 395 401 407 410 424 435 444 458 487 499 523 539 548 1003 1006 1568 1961 1968 2003", "structure_Å": "Mo1 0.00 0.00 2.33; C2 -1.76 -0.21 3.33; O3 -2.74 -0.33 3.94; C4 2.08 -0.11 1.38; O5 3.39 -0.10 1.76; C6 -0.92 1.96 1.39; O7 -1.30 3.21 1.79; C8 0.60 1.44 3.58; O9 0.97 2.29 4.26; C10 0.94 -1.29 3.57; O11 1.51 -1.98 4.31; C12 -0.68 -2.56 1.67; O13 -0.50 -3.55 2.35; Mo(s) -1.23 -1.54 0.03; Mo(s) -2.09 0.98 0.04; Mo(s) 1.51 -1.56 0.02; Mo(s) 0.75 1.16 0.08; Mo(s) 3.41 1.14 0.03; Mo(s) 4.33 -1.45 0.14; Mo(s) -0.16 3.65 0.05; Mo(s) -2.91 3.66 0.15; Mo(s) -0.16 -4.15 0.06"}}, "notes": ["Whatever has over nine atoms other than H is in a wider cell than the rest. Each energy is taken against its own cell's clean slab.", "In RPBE the top lies below the reactants or the products, so the barrier is only the rise to the higher of those."], "run_times": ["a search for a fragment's poses with the learned potential PET-MAD (113 atoms): 598 s on 16 vCPUs (AMD EPYC).", "a search for a step's saddles with the learned potential PET-MAD (113 atoms): 1,809 s on 16 vCPUs (AMD EPYC).", "rev-vdW-DF2 search for a saddle and its ends in our DFT code, with the learned potential PET-MAD choosing the steps, 2 runs (113 atoms): 1,720 to 2,064 s each on 16 vCPUs (AMD EPYC).", "rev-vdW-DF2 relaxation of a slab in our DFT code (100 atoms): 112 s on 16 vCPUs (AMD EPYC).", "rev-vdW-DF2 single point on a slab in our DFT code, with a search for lower electronic states, 3 runs (100 to 113 atoms): 64 to 739 s each on 16 vCPUs (AMD EPYC).", "r²SCAN+rVV10 single point on a slab in our DFT code, with a search for lower electronic states, 2 runs (100 to 113 atoms): 253 to 277 s each on 16 vCPUs (AMD EPYC).", "optB88-vdW single point on a slab in our DFT code, with a search for lower electronic states, 2 runs (100 to 113 atoms): 78 to 109 s each on 16 vCPUs (AMD EPYC).", "RPBE single point on a slab in our DFT code, with a search for lower electronic states, 2 runs (100 to 113 atoms): 63 to 81 s each on 16 vCPUs (AMD EPYC).", "searches for saddles and their ends with a learned potential, and not DFT (113 atoms): 32 s on one shared H100.", "rev-vdW-DF2 force constants of an adsorbate by finite differences in our DFT code, 3 runs (113 atoms): 786 to 1,042 s each on 16 vCPUs (AMD EPYC)."]}